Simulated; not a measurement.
{"formula": "Cs2BaCdCl6", "space_group": "Fm-3m", "property": "band gap", "method": {"name": "HSE06, without phonons or spin–orbit coupling, but for the values that name the coupling", "program": "dft"}, "values": {"band_gap_eV": 5.78, "gap_type": "indirect", "valence_top_at": "L", "conduction_bottom_at": "Γ", "least_direct_gap_eV": 5.95, "least_direct_gap_at": "Γ", "band_gap_with_spin_orbit_eV": 5.74}, "structure": {"cell": {"a": 11.104}, "sites": [["Cs", "8c", 0.25, 0.25, 0.25], ["Ba", "4a", 0, 0, 0], ["Cd", "4b", 0.5, 0.5, 0.5], ["Cl", "24e", 0.2659, 0, 0]], "relaxed_in": "r²SCAN+rVV10", "starting_structure": "a calculated one from the Alexandria database"}, "ground_state": {"method": "r²SCAN+rVV10", "program": "dft", "energy_above_hull_meV_per_atom": 62, "band_gap_eV": 5.06, "magnetic_order": "none"}, "notes_on_the_results": {"notes": ["The gap with spin–orbit coupling is HSE06's, less the 0.04 eV that the coupling takes from the gap in r²SCAN on this structure."], "on_the_method": {"known_error": "In our tests on ten ionic halides to which it gave 4 to 6 eV, HSE06 was 1.1 to 2.6 eV narrower than the measured band gap."}}, "run_times": {"this_property": ["HSE06 single point with band energies (10 atoms, 16 k-points, bands at 2 k-points): 13 s on 16 vCPUs (Intel Xeon).", "r²SCAN single point, 2 runs (10 atoms): 7 s (3×3×3 k-mesh) and 12 s (5×5×5 k-mesh) on 4 vCPUs (Intel Xeon).", "r²SCAN single point with band energies, 2 runs (10 atoms, 3×3×3 k-mesh): 10 s (bands at 5 k-points) and 16 s (bands at 21 k-points) on 4 vCPUs (Intel Xeon).", "r²SCAN+SOC single point with band energies (10 atoms, 3×3×3 k-mesh, with a search for the band edges over many further k-points): 4 s on 16 vCPUs (Intel Xeon).", "Together these used 7.5 vCPU-minutes.", "Of these, the runs added for a study of the band edges with spin–orbit coupling (methods run: r²SCAN, r²SCAN+SOC) used 4.1 vCPU-minutes.", "A calculation may also rest on runs that weren't added for it."]}}